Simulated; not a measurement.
{"formula": "Rb2CoPd2S4", "space_group": "Fmmm", "property": "Bader charges", "method": {"name": "r²SCAN+rVV10, with Bader's analysis of the density", "program": "our DFT code", "known_error": "In our tests on over 100 crystals, our DFT code's and VASP's mean charges of an element differed by 0.01 e in the median, and by about 0.3 e at most, in perchlorates, where our DFT code's match a calculation with all the electrons."}, "notes": ["A Bader charge is not an oxidation state: in a salt it's usually smaller, and in an alloy it also counts how the atoms share the space.", "Our own script averages the atoms' charges, and gives any maximum of the density on a bond between two like atoms of a non-metal or metalloid to those atoms.", "The remaining notes are on the crystal's structure and ground state.", "r²SCAN's large moments can open a gap in a chalcogenide or pnictide of Fe, Co or Ni that is really a metal, as FeSe is, though a real gap may also be over twice as wide.", "r²SCAN+rVV10 can choose the wrong magnetic order, or give one to a crystal that really has none."], "structure": {"cell": {"a": 6.238, "b": 10.057, "c": 13.486}, "sites": [["Rb", "8i", 0, 0, 0.34], ["Co", "4a", 0, 0, 0], ["Pd", "8e", 0.25, 0.25, 0], ["S", "16m", 0, 0.1606, 0.1124]], "relaxed_in": "r²SCAN+rVV10", "starting_structure": "a calculated one, made by putting other elements into a structure from the Materials Project or the Crystallography Open Database and relaxing it with the learned potential PET-OMat"}, "values": {"mean_charges_e": {"Rb": 0.82, "Co": 0.65, "Pd": 0.23, "S": -0.69}, "mean_basin_volumes_Å3": {"Rb": 27.1, "Co": 13.2, "Pd": 19.3, "S": 26.4}}, "ground_state": {"method": "r²SCAN+rVV10", "program": "our DFT code", "energy_above_hull_meV_per_atom": 21, "magnetic_order": "antiferromagnetic"}, "run_times": {"this_property": ["Our DFT code, r²SCAN+rVV10 single point with Bader charges (18 atoms, 96 k-points, spin-polarised): 33 s on 16 vCPUs (Intel Xeon)."]}}